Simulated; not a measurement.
{"formula": "Mg9Sn5", "space_group": "R-3", "property": "plasma frequency and Fermi velocity", "method": {"name": "r²SCAN", "program": "The DFT code and BoltzTraP2 26.3.1", "known_error": "In our tests on 28 metals, its plasma frequencies missed the measured ones by 13% in the median and were mostly too high, most of all in the magnets Fe and FeSn, at 1.7 and 2.6 times the measured."}, "caution": "Some of these results are doubtful; see the notes after them.", "values": {"plasma_frequency_eV": null, "rms_fermi_velocity_1e5_m_per_s": null, "resistivity_times_mean_free_path_1e-16_ohm_m2": null}, "structure": {"cell": {"a": 13.19, "c": 13.382}, "sites": [["Mg", "18f", 0.0729, 0.2385, 0.083], ["Mg", "18f", 0.078, 0.239, 0.4152], ["Mg", "18f", 0.0786, 0.2254, 0.7514], ["Sn", "6c", 0, 0, 0.134], ["Sn", "6c", 0, 0, 0.3646], ["Sn", "18f", 0.0005, 0.3386, 0.2499]], "relaxed_in": "r²SCAN", "starting_structure": "a calculated one from the Materials Project"}, "ground_state": {"method": "r²SCAN", "program": "dft", "energy_above_hull_meV_per_atom": 42, "magnetic_order": "none"}, "notes_on_the_results": {"notes": ["BoltzTraP2 interpolated the bands from 426 irreducible k-points. The sums over the Fermi surface are at 300 K, without spin–orbit coupling. The plasma frequency is Drude's, unscreened. All electrons are taken to have one mean free path λ, which isn't calculated. Correlations that make electrons heavier are left out. The figures below failed a check, so they are only a guide, and aren't given as values.", "The plasma frequency is 0.15 eV in the ab plane and 0.22 along c, with a root mean square of 0.18. The root-mean-square velocity is 2.85 × 10⁵ m/s. On their own k-mesh, these sums have 0.004 states per eV and atom at the Fermi level.", "The resistivity times λ is 6600 × 10⁻¹⁶ Ω m² in the ab plane and 3200 along c, with a harmonic mean of 4900. A product of over 999 isn't given as a value, since it is only rough, and the k-mesh's noise can make it far too low.", "With under 0.02 states per eV and atom at the Fermi level the sums are unsure, since the k-meshes may miss or misjudge such small pockets of carriers. The valence and conduction bands overlap by next to nothing, if at all, so the number of carriers depends strongly on the temperature.", "A plasma frequency under 0.2 eV may be mostly the k-mesh's noise.", "The remaining notes are on the crystal's structure and ground state.", "The crystal's relaxation began in space group R3 with 28 atoms in the primitive cell, and ended within 0.03 Å of the higher symmetry of space group R-3.", "The ground state's bands, in r²SCAN, touch or overlap only slightly, and that functional can close a real gap."]}, "run_times": {"this_property": ["r²SCAN single point with band energies, 7 runs (28 atoms, 54 k-points): from 14 s (bands at 26 k-points) to 1.9 min (bands at 320 k-points) on 16 vCPUs (AMD EPYC), summing to 7.5 min.", "BoltzTraP2, band interpolation and Boltzmann transport, 4 runs (28 atoms): from 2 s (6 bands, 26 irreducible k-points) to 3 s (8 bands, 426 irreducible k-points) on 4 vCPUs (Intel Xeon), summing to 11 s.", "Together these used 2.0 vCPU-hours."]}}